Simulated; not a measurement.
{"formula": "Cs3Au2Br11", "space_group": "P2_1/c", "property": "surface energy and band edges", "of": {"face": "(0 1 2)", "termination": "Br, with CsBr2 at 0.90 Å beneath it as cut"}, "method": {"name": "r²SCAN+rVV10 on a slab", "program": "dft"}, "notes": ["The cut isn't flat, but goes round some atoms.", "The cut breaks 10.7 Cs–Br (3.57 to 4.35 Å) and 0.7 Br–Br (2.59 Å) bonds per nm², besides 0.7 Au–Br (3.43 Å) contacts, for the two new faces together.", "The slab is bare and stoichiometric. A learned potential (PET-OMat) chose its cut and starting positions, from which r²SCAN+rVV10 relaxed it, with its middle held.", "The values leave out spin–orbit coupling.", "The remaining notes are on the crystal's structure and ground state.", "In our tests on compounds of Rh, Ir, Pd, Pt or Au with oxygen or a halogen, the gap in r²SCAN+rVV10 was typically 30 to 50% narrower than HSE06's, which may itself be too wide."], "caution": "Some of these results are doubtful; see the notes after them.", "values": {"surface_energy_J_per_m2": null, "ionisation_energy_eV": null, "electron_affinity_eV": null}, "structure": {"cell": {"a": 7.619, "b": 15.899, "c": 18.333, "beta": 93.95}, "sites": [["Cs", "4e", 0.2381, 0.0186, 0.4024], ["Cs", "4e", 0.2557, 0.1335, 0.9257], ["Cs", "4e", 0.2544, 0.7292, 0.3267], ["Au", "4e", 0.2443, 0.5027, 0.6706], ["Au", "4e", 0.2619, 0.688, 0.0682], ["Br", "4e", 0.0131, 0.5637, 0.7405], ["Br", "4e", 0.018, 0.0665, 0.0899], ["Br", "4e", 0.0241, 0.7025, 0.1505], ["Br", "4e", 0.069, 0.1712, 0.5677], ["Br", "4e", 0.2381, 0.2364, 0.6812], ["Br", "4e", 0.2559, 0.6601, 0.5436], ["Br", "4e", 0.262, 0.5365, 0.0926], ["Br", "4e", 0.4016, 0.1941, 0.2924], ["Br", "4e", 0.471, 0.5744, 0.7492], ["Br", "4e", 0.4741, 0.0571, 0.0982], ["Br", "4e", 0.5002, 0.6715, 0.9858]], "relaxed_in": "r²SCAN+rVV10", "starting_structure": "a measured one from the Crystallography Open Database", "slab": {"atoms": 192, "thickness_A": 23.8, "surface_cell": {"a": 7.62, "b": 36.71, "gamma": 88.0}}}, "ground_state": {"method": "r²SCAN+rVV10", "program": "dft", "energy_above_hull_meV_per_atom": 0, "magnetic_order": "none"}, "notes_on_the_results": {"notes": ["More than 3.5 Å below the face, neighbouring atoms move 0.5 Å against each other as the slab relaxes, so it may no longer be a piece of this crystal. So its figures are unreliable, and none is given as a value."], "on_the_method": {"known_error": "None applies, since it gives no value."}}, "run_times": {"this_property": ["The learned potential PET-OMat, first guess at the structure, which DFT may not use (64 atoms): 11 s on 4 vCPUs (Intel Xeon).", "The learned potential PET-OMat, screening and relaxations of candidate slabs, 4 runs: from 4.0 min (at most 128 atoms, 1 face) to 13 min (at most 128 atoms, 12 faces) on 16 vCPUs, summing to 33 min.", "r²SCAN+rVV10 relaxation in a fixed cell, 11 runs (cell with vacuum): from 2.4 min (64 atoms, 3 k-points, 11 steps) to 17 min (192 atoms, 5 k-points, 7 steps) on 16 vCPUs (Intel Xeon), summing to 83 min.", "r²SCAN+rVV10 single point, 16 runs: from 32 s (64 atoms, 2 k-points, cell with vacuum) to 14 min (128 atoms, 16 k-points, cell with vacuum) on 16 vCPUs (Intel Xeon), summing to 58 min.", "r²SCAN+rVV10 single point (192 atoms, 16 k-points, cell with vacuum): 10 min on 32 vCPUs (Intel Xeon).", "r²SCAN+rVV10 single point with band energies, 6 runs: from 33 s (64 atoms, 4 k-points, bands at 1 k-point) to 16 min (192 atoms, 4 k-points, bands at 11 k-points, cell with vacuum) on 16 vCPUs (Intel Xeon), summing to 50 min.", "r²SCAN+rVV10 single point with band energies (192 atoms, 16 k-points, bands at 11 k-points, cell with vacuum): 20 min on 32 vCPUs (Intel Xeon).", "HSE06 single point with band energies (64 atoms, 4 k-points, bands at 1 k-point): 92 s on 32 vCPUs (Intel Xeon).", "HSE06 single point, 3 runs (64 atoms, cell with vacuum): from 3.9 min (2 k-points) to 7.1 min (3 k-points) on 16 vCPUs (Intel Xeon), summing to 16 min.", "Together these used 81 vCPU-hours.", "These runs were for 5 cuts of its faces together."]}}